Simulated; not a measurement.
{"formula": "LaEuI4", "space_group": "C2/c", "property": "band gap and magnetic moments under pressure", "method": {"name": "r²SCAN+rVV10, from cells of slightly less and more volume with the shape and atoms relaxed, at 0 K", "program": "dft", "known_error": "In our tests of r²SCAN on nine mostly stiff crystals without moments, the gap's dE/d ln V was on average 1.0 eV from the measured one and its dE/dP 7 meV per GPa, though a soft crystal's error per GPa can be many times that, and those tests say nothing of a magnet's slopes."}, "notes": ["Spin–orbit coupling is left out. With I it can narrow the gap or close it, and change its slope.", "The remaining notes are on the crystal's structure and ground state.", "r²SCAN can make the volume of a compound of divalent Eu 5% too small.", "r²SCAN puts europium's filled 4f states too high, so the real gap may be much wider than r²SCAN's.", "r²SCAN+rVV10 can choose the wrong magnetic order, or give one to a crystal that really has none."], "caution": "Some of these results are doubtful; see the notes after them.", "structure": {"cell": {"a": 10.196, "b": 14.754, "c": 7.452, "beta": 125.15}, "sites": [["La", "4e", 0, 0.0003, 0.25], ["Eu", "4e", 0, 0.6348, 0.25], ["I", "8f", 0.1248, 0.1803, 0.0926], ["I", "8f", 0.1912, 0.4377, 0.2597]], "relaxed_in": "r²SCAN+rVV10", "starting_structure": "a measured one from the Crystallography Open Database"}, "values": {"gap_slope_with_pressure_meV_per_GPa": null, "gap_slope_with_log_volume_eV": null, "least_direct_gap_slope_with_log_volume_eV": null, "log_moment_slope_with_log_volume": 0.12, "hydrostatic_bulk_modulus_GPa": 26.9}, "ground_state": {"method": "r²SCAN+rVV10", "program": "dft", "energy_above_hull_meV_per_atom": 0, "band_gap_eV": 0.42, "magnetic_order": "antiferromagnetic"}, "notes_on_the_results": {"notes": ["With 2% less and more volume (steps of 0.02 in ln V), and the shape and atoms relaxed, in the same magnetic order, the pressure changes by +0.57 and −0.51 GPa, which is a bulk modulus of 26.9 GPa. Each 1% of volume changes a by 0.34%, b by 0.37% and c by 0.30%, and the angles too.", "The r²SCAN+rVV10 gap falls under 0.05 eV, which counts as none, when squeezed, so no slope is given. From the squeezed cell to the stretched one, the conduction bands begin −0.002, 0.417 and 0.457 eV above the top of the valence bands.", "The integral of the spin density's size, which is 1.24 μB per atom, changes by −0.25% when squeezed and by +0.23% when stretched, so d ln m/d ln V is 0.12.", "Its elastic constants didn't settle whether the structure is mechanically stable, and these results are for it with its symmetry kept."]}, "run_times": {"this_property": ["r²SCAN+rVV10 relaxation in a fixed cell, 9 runs (24 atoms, 60 k-points, spin-polarised): from 3.5 min (2 steps) to 8.3 min (5 steps) on 16 vCPUs (AMD EPYC), summing to 55 min.", "r²SCAN+rVV10 single point with band energies, 3 runs (24 atoms, 60 k-points, spin-polarised): from 2.0 min (bands at 49 k-points) to 4.5 min (bands at 50 k-points) on 16 vCPUs (AMD EPYC), summing to 11 min.", "Together these used 17 vCPU-hours."]}}